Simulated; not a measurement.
{"formula": "Ti4V2Al3N3", "space_group": "C2/c", "property": "magnetic ground state among collinear orders", "method": {"name": "r²SCAN", "program": "dft", "known_error": "On metals of V to Ni other than oxides and halides in our tests, it told rightly whether a magnet has a net moment or is an antiferromagnet in 82 of 96, made strong magnets' net moments 14% too large on average, and gave moments to 13 of 22 that have no magnetic order. Its competing phases and elements may have used any of our builds. Put on one zero, their energies agreed within 0.13 meV per atom in nine of ten, but about one magnetic run in fifty ended in another state."}, "notes": ["The moments are spins alone, and a site's is that within a sphere whose radius is about 0.4 of its atom's shortest bond.", "A label such as Ti1 counts that element's sites, in the structure's order.", "Plain r²SCAN's moments in the antiferromagnetic metals that we tested were about right where the measured ones are large, but 1 to 2 μB too high where those are about 2 μB or less. Plain r²SCAN also gives moments, small or large, to many metals that have no magnetic order."], "caution": "Some of these results are doubtful; see the notes after them.", "values": {"magnetic_order": "antiferromagnetic", "kind_of_order_is_decided_in_this_method": true, "net_moment_μB_per_formula_unit": 0.0, "site_moments_μB": {"Ti1": [0.04, -0.04], "V": [0.43, -0.43]}, "list_of_orders": [{"order": "the ground state's order (spins opposed in all of the V–V pairs at 4.05 Å)", "energy_meV_per_magnetic_atom": -1.6}, {"order": "no moments", "energy_meV_per_magnetic_atom": 0}]}, "structure": {"cell": {"a": 8.778, "b": 5.077, "c": 13.764, "beta": 102.29}, "sites": [["Ti", "8f", 0.1127, 0.0835, 0.0877], ["Ti", "8f", 0.2212, 0.0826, 0.4123], ["V", "8f", 0.0552, 0.4175, 0.9165], ["Al", "4e", 0, 0.899, 0.25], ["Al", "8f", 0.1583, 0.4245, 0.2499], ["N", "4c", 0.25, 0.25, 0], ["N", "8f", 0.0831, 0.2507, 0.4999]], "relaxed_in": "r²SCAN", "starting_structure": "a calculated one from the Open Quantum Materials Database"}, "ground_state": {"method": "r²SCAN", "program": "dft", "energy_above_hull_meV_per_atom": 45}, "notes_on_the_results": {"notes": ["By their coarse meshes of k-points, the list's energies can be several meV off.", "Spins are parallel out to 2.81 Å, and opposed in all of the V–V pairs at 4.06 Å and in none at 4.48 Å. The spins form (102) layers 1.1 to 1.3 Å apart, two up and two down. The pairs that N bridges at over 140° are V–N–V at 4.06 Å (180°), all opposed. Only some starts reach its moments, and DFT often gives such a metal moments that the real one lacks, so this one's may not be real.", "This is the lowest state found from 12 collinear starts. The list's distances and energies, per V, are from rougher runs with fewer k-points, on the structure relaxed from parallel spins. With the two compared states relaxed and with the full k-points, this state lies 4.9 meV per V below the state without moments."]}}